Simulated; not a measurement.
{"formula": "Sm2US5", "space_group": "Pnma", "property": "Bader charges", "method": {"name": "r²SCAN, with Bader's analysis of the density", "program": "our DFT code", "known_error": "In our tests on ten compounds of lanthanides with 4f in the core, our DFT code's charge on the lanthanide was 0.03 to 0.08 e higher than VASP's, and no other element's differed by more."}, "notes": ["Sites are numbered by element in the order of the structure's list, and are given only where an element's atoms differ by 0.05 e or more.", "A Bader charge is not an oxidation state: in a salt it's usually smaller, and in an alloy it also counts how the atoms share the space.", "Our own script averages the atoms' charges, and gives any maximum of the density on a bond between two like atoms of a non-metal or metalloid to those atoms.", "The values leave out spin–orbit coupling.", "The remaining notes are on the crystal's structure and ground state.", "Sm is calculated as trivalent, with its 4f electrons held in the core, so their moment and levels are left out. Its PAW file is pslibrary's, regenerated with an added f projector that was set by agreement with VASP.", "Sm's empty 4f level may really lie below the conduction band, and narrow the gap.", "A partly filled 5f shell has several states in r²SCAN, and a calculation can end in one that is up to 0.1 eV per atom above the lowest, with another gap and another ranking of the magnetic orders.", "The ground state's moments on uranium are the spins alone, without the orbital moments that spin–orbit coupling brings. The real moments on uranium, and their order, may be quite different, or they may vanish.", "r²SCAN puts the filled 5f levels of uranium too high and the empty ones too low, so the real gap may be much wider than r²SCAN's.", "The ground state's band edges weren't searched for again with spin–orbit coupling, so its gap with that may be too wide. The ground state's two gaps alone don't show whether spin–orbit coupling has inverted the bands.", "With spin–orbit coupling a gap in r²SCAN is usually too narrow, unless the bands are inverted, so it needn't be nearer the real one than the gap without.", "The ground state's values with spin–orbit coupling are our DFT code's without it, plus the changes that VASP finds in r²SCAN, since our DFT code can't add it with our PAW files that hold 4f electrons in the core.", "r²SCAN can choose the wrong magnetic order, or give one to a crystal that really has none."], "caution": "The crystal's structure or ground state is in some doubt; see the notes after the results.", "values": {"mean_charges_e": {"Sm": 1.96, "U": 2.13, "S": -1.21}, "charges_of_unlike_sites_e": {"S1": -1.27, "S2": -1.24, "S3": -1.26, "S4": -1.14}, "mean_basin_volumes_Å3": {"Sm": 17.5, "U": 18.6, "S": 25.0}}, "structure": {"cell": {"a": 11.834, "b": 8.061, "c": 7.486}, "sites": [["Sm", "8d", 0.1779, 0.0006, 0.0181], ["U", "4c", 0.4893, 0.25, 0.0749], ["S", "4c", 0.2153, 0.25, 0.2993], ["S", "4c", 0.3148, 0.25, 0.8272], ["S", "4c", 0.4995, 0.25, 0.4585], ["S", "8d", 0.0982, 0.0425, 0.6605]], "relaxed_in": "r²SCAN", "starting_structure": "a calculated one from the Materials Project"}, "ground_state": {"method": "r²SCAN", "program": "our DFT code", "energy_above_hull_meV_per_atom": 0, "magnetic_order_without_4f_moments": "ferromagnetic", "kind_of_order_is_decided_in_this_method": false}, "notes_on_the_results": {"notes": ["The remaining notes are on the crystal's structure and ground state.", "The magnetic order is undecided, since the lowest states are too close to rank with confidence.", "The gap depends on the order: in r²SCAN and on the same k-points, another state, with opposed spins and no net moment, has a gap that is 0.10 eV wider."]}, "run_times": {"this_property": ["Our DFT code, r²SCAN single point with Bader charges (32 atoms, 72 k-points, spin-polarised): 3.1 min on 16 vCPUs (AMD EPYC)."]}}